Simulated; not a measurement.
{"formula": "La3Pd2Ge3", "space_group": "Cmcm", "property": "relaxed structure and formation energy", "method": {"name": "r²SCAN", "program": "dft", "known_error": "On alloys and other crystals with few anions or none in our tests, it missed measured formation enthalpies by 0.05 eV per atom and volumes by 1.5% on average. Its competing phases and elements may have used any of our builds. Put on one zero, their energies agreed within 0.13 meV per atom in nine of ten, but about one magnetic run in fifty ended in another state."}, "notes": ["A learned potential took the relaxation's first steps, and DFT finished it. No distortion of lower symmetry was looked for, except any that an order of spins or orbitals brings, so the crystal may be unstable against one.", "The hull is built from a list of measured and predicted phases of these elements, in the same method. Most of those were relaxed by a learned potential and then loosely by DFT, which in a few left the potential's cell as it was.", "In our tests the cohesive energies of 22 transition metals missed by 0.4 eV per atom on average, and a compound carries its elements' errors in proportion.", "The states at the Fermi level are averaged over about 0.1 eV.", "A label such as La1 counts that element's sites, in the structure's order.", "The formation energy is relative to double hcp La, fcc Pd (ferromagnetic in r²SCAN, unlike the real metal; the moments lower that metal by about 10 meV per Pd atom) and diamond Ge.", "Our list of phases has no other structure of this formula, so none was compared."], "structure": {"cell": {"a": 4.383, "b": 11.16, "c": 15.781}, "sites": [["La", "4c", 0, 0.0895, 0.25], ["La", "8f", 0, 0.3637, 0.0942], ["Pd", "8f", 0, 0.3463, 0.6193], ["Ge", "4c", 0, 0.8014, 0.25], ["Ge", "8f", 0, 0.0861, 0.0496]], "relaxed_in": "r²SCAN", "before_relaxation": {"source": "a calculated one from the Alexandria database", "space_group": "Cmcm", "cell": {"a": 4.419, "b": 11.126, "c": 15.724}, "sites": [["La", "4c", 0, 0.0946, 0.25], ["La", "8f", 0, 0.3683, 0.0962], ["Pd", "8f", 0, 0.3409, 0.6175], ["Ge", "4c", 0, 0.8074, 0.25], ["Ge", "8f", 0, 0.0893, 0.0483]]}}, "values": {"formation_energy_eV_per_atom": -1.009, "energy_above_hull_meV_per_atom": 0, "cohesive_energy_eV_per_atom": 4.96, "band_gap_eV": 0.0, "states_at_fermi_level_per_eV_per_atom": 0.43, "unenhanced_sommerfeld_coefficient_mJ_per_K2_per_mol_of_atoms": 1.01, "density_g_per_cm3": 7.29, "volume_Å3_per_atom": 24.12, "magnetic_order": "none", "dimensions_of_bonding": 3, "is_polar": false, "nearest_neighbours_Å": {"Ge–Ge": 2.48, "Pd–Ge": 2.57, "La–Pd": 3.09, "La–Ge": 3.16}, "neighbours": {"La1": "4 Pd at 3.09 Å, 5 Ge (2 at 3.16, 1 at 3.21 and 2 at 3.22 Å) and 2 La at 3.93 Å", "La2": "7 Ge at 3.18 to 3.39 Å, 4 Pd (2 at 3.23, 1 at 3.26 and 1 at 3.38 Å) and 1 La at 3.93 Å", "Pd": "3 Ge (2 at 2.57 and 1 at 2.64 Å) and 6 La at 3.09 to 3.38 Å", "Ge1": "2 Pd at 2.64 Å (103° apart) and 7 La (1 at 3.21, 2 at 3.22 and 4 at 3.37 Å)", "Ge2": "1 Ge at 2.48 Å, 2 Pd at 2.57 Å and 6 La at 3.16 to 3.39 Å"}, "lowest_mixture_of_other_formulas": [{"formula": "LaPdGe", "space_group": "Pnma", "share_of_atoms": 0.675, "formation_energy_eV_per_atom": -1.019, "structure_is_by_analogy": true}, {"formula": "La4Ge3", "space_group": "I-43d", "share_of_atoms": 0.175, "formation_energy_eV_per_atom": -0.974, "structure_is_by_analogy": true}, {"formula": "La2PdGe3", "space_group": "Fmmm", "share_of_atoms": 0.15, "formation_energy_eV_per_atom": -0.979, "structure_is_from": "Alexandria"}], "energy_above_that_mixture_meV_per_atom": -4}, "notes_on_the_results": {"notes": ["The relaxed crystal is itself among the listed phases, one from Alexandria.", "No lower state came from starting with parallel or opposed spins."]}, "run_times": {"relaxation_and_ground_state": ["The learned potential PET-MAD, first guess at the structure, which DFT may not use (16 atoms): 14 s on 4 vCPUs (Intel Xeon).", "r²SCAN single point, 2 runs (16 atoms): 23 s (96 k-points, light settings) and 30 s (24 k-points, spin-polarised) on 4 vCPUs (AMD EPYC).", "r²SCAN single point, 9 runs: from 13 s (16 atoms, 96 k-points, spin-polarised, light settings) to 24 s (32 atoms, 48 k-points, spin-polarised, light settings) on 16 vCPUs (AMD EPYC), summing to 2.7 min.", "r²SCAN relaxation (16 atoms, 120 k-points, 6 steps): 25 s on 16 vCPUs (AMD EPYC).", "r²SCAN single point with band energies (16 atoms, 120 k-points, bands at 130 k-points): 28 s on 16 vCPUs (AMD EPYC).", "Together these used 62 vCPU-minutes."]}}